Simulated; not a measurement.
{"formula": "NaEr(PO4)F", "space_group": "C2/m", "property": "Seebeck coefficient against doping and temperature", "of": {"carriers": "holes"}, "method": {"name": "Boltzmann equation at a constant relaxation time, on HSE06's bands without spin–orbit coupling, as our own script fitted them to its levels and r²SCAN's", "program": "Our DFT code and BoltzTraP2 26.3.1", "known_error": "In our only tests with gaps over 1 eV in r²SCAN, on three oxides and TiCoSb, whose gaps reach 2.2 eV, it fell short of all 14 measured coefficients, typically by a third. Those tests were with spin–orbit coupling."}, "notes": ["BoltzTraP2 interpolated the bands from 146 k-points that symmetry leaves distinct, and misses further points near the edges by about 2 meV.", "Each mass is that of one parabolic band with as many holes and the same conductivity or Seebeck coefficient.", "The values without an axis are for grains of all orientations side by side. In so low a symmetry the axes are the conductivity's principal ones, which are found anew at each doping and temperature.", "While one sign of carrier conducts, the coefficient depends on how the relaxation time changes with energy, and not on its length. The second set of values has scattering in proportion to the density of states, which in doped crystals missed measurements by more, nearly always falling short, and sometimes had the wrong sign.", "Doping only moves the Fermi level in the static crystal's bands, which is crude at 10²¹ per cm³. Phonon drag and polarons are left out, and whether the crystal can be so doped or so heated isn't calculated.", "The remaining notes are on the crystal's structure and ground state.", "Er is calculated as trivalent, with its 4f electrons held in the core, so their moment and levels are left out. Its PAW file is pslibrary's, regenerated with an added f projector that was set by agreement with VASP.", "The gap in r²SCAN is usually too narrow, but the 4f levels that are left out, above all Pr's and Tb's, can really lie inside a wide gap, and make the real one narrower still."], "caution": "Some of these results are doubtful; see the notes after them.", "values": {"net_doping_per_cm3": [1e+18, 1e+19, 1e+20, 1e+21], "seebeck_coefficient_microvolt_per_K": {"300 K": [806, 608, 410, 216], "600 K": [862, 664, 465, 267], "900 K": [893, 695, 497, 298]}, "seebeck_coefficient_with_scattering_by_density_of_states_microvolt_per_K": {"300 K": [735, 537, 341, 163], "600 K": [848, 650, 452, 259], "900 K": [902, 704, 506, 310]}, "seebeck_coefficient_by_axis_microvolt_per_K": {"best conducting": {"300 K": [779, 580, 383, 189], "600 K": [834, 636, 437, 238], "900 K": [897, 699, 500, 300]}, "second": {"300 K": [856, 658, 459, 258], "600 K": [882, 683, 485, 284], "900 K": [866, 667, 469, 270]}, "third": {"300 K": [809, 611, 414, 221], "600 K": [888, 689, 491, 295], "900 K": [935, 737, 539, 342]}}, "conductivity_over_relaxation_time_1e18_per_ohm_m_s": {"300 K": [0.0042, 0.041, 0.41, 3.8], "600 K": [0.0027, 0.027, 0.27, 2.6], "900 K": [0.0022, 0.022, 0.22, 2.1]}, "conductivity_over_relaxation_time_by_axis_1e18_per_ohm_m_s": {"best conducting": {"300 K": [0.0068, 0.068, 0.67, 5.9], "600 K": [0.0036, 0.036, 0.35, 3.3], "900 K": [0.0026, 0.026, 0.26, 2.5]}, "second": {"300 K": [0.0036, 0.036, 0.36, 3.7], "600 K": [0.0031, 0.031, 0.31, 3.1], "900 K": [0.0025, 0.025, 0.25, 2.3]}, "third": {"300 K": [0.0021, 0.021, 0.21, 1.9], "600 K": [0.0015, 0.015, 0.15, 1.5], "900 K": [0.0014, 0.014, 0.14, 1.4]}}, "fermi_level_below_the_valence_band_top_eV": {"300 K": [-0.18, -0.12, -0.06, 0.0], "600 K": [-0.42, -0.3, -0.18, -0.06], "900 K": [-0.68, -0.5, -0.32, -0.13]}, "conductivity_mass_in_electron_masses": {"300 K": [6.8, 6.8, 6.8, 7.4], "600 K": [10, 10, 10, 11], "900 K": [13, 13, 13, 13]}, "seebeck_mass_in_electron_masses": {"300 K": [11, 11, 11, 11], "600 K": [8.7, 8.7, 8.7, 8.4], "900 K": [7.4, 7.4, 7.4, 7.2]}, "highest_power_factor_over_relaxation_time_1e10_W_per_m_K2_s": {"300 K": 18, "600 K": 19, "900 K": 19}, "doping_at_that_power_factor_per_cm3": {"300 K": 1e+21, "600 K": 1e+21, "900 K": 1e+21}, "seebeck_coefficient_at_that_power_factor_microvolt_per_K": {"300 K": 216, "600 K": 267, "900 K": 298}, "gap_of_these_bands_eV": 7.55}, "structure": {"cell": {"a": 8.849, "b": 6.876, "c": 6.423, "beta": 106.17}, "sites": [["Na", "4g", 0, 0.2058, 0], ["Er", "4i", 0.2165, 0, 0.6158], ["P", "4i", 0.3462, 0, 0.2236], ["O", "4i", 0.2418, 0, 0.9894], ["O", "4i", 0.4802, 0, 0.7715], ["O", "8j", 0.1949, 0.3232, 0.654], ["F", "4i", 0.0186, 0, 0.3118]], "relaxed_in": "r²SCAN", "starting_structure": "a measured one from the Crystallography Open Database"}, "ground_state": {"method": "r²SCAN", "program": "our DFT code", "energy_above_hull_meV_per_atom": 2, "magnetic_order_without_4f_moments": "none"}, "notes_on_the_results": {"notes": ["The holes are so heavy that they may hop rather than move in bands, which the calculation assumes.", "The bands are r²SCAN's, corrected by a fit to HSE06's own levels at 60 k-points. Near the edges the fit misses a point that is left out of it by about 4 meV, on average.", "The bands have a gap of 7.55 eV, against a gap of 6.46 eV in r²SCAN. The 4f electrons of Er are held in the core. That leaves out their moments, which would scatter the carriers, and their levels, which may lie in the gap and trap them.", "Within 0.3 eV of their top, the valence bands have maxima at a point near k = (0.51, 0.01, 0.28) (2 valleys), at the zone-boundary point k = (0, 0, 0.5) (one valley, 0.13 eV lower) and at the zone-boundary point k = (0, 0, 0.5) (one valley, 0.20 eV lower). Here k is in the reciprocal axes of the conventional cell. Valleys with a barrier of under 15 meV between them count as one.", "These bands leave out spin–orbit coupling, which our DFT code can't give with the PAW files that we made to hold 4f in the core. It would change the coefficient wherever it splits or moves a band's edge. In VASP's r²SCAN, the bands have a gap of 6.47 eV with it, and a gap of 6.47 eV without.", "The highest power factor is sought among the dopings of 10¹⁷ to 10²¹ per cm³ that give the coefficient the carriers' own sign, and leave the Fermi level within 0.5 eV of the gap. At 300, 600 and 900 K it is still rising at one of those limits."]}, "run_times": {"this_property": ["Our DFT code, r²SCAN single point with band energies, 2 runs (16 atoms, 48 k-points): 6 s (bands at 70 k-points) and 9 s (bands at 97 k-points) on 16 vCPUs.", "Our DFT code, r²SCAN single point with band energies, 3 runs (16 atoms, 48 k-points): from 9 s (bands at 5 k-points) to 9 s (bands at 14 k-points) on 4 vCPUs (Intel Xeon), summing to 27 s.", "Gaussian-process model of a hybrid's correction to the bands, 3 runs: 1 to 2 s each on 4 vCPUs (Intel Xeon), summing to 5 s.", "Our DFT code, HSE06 single point with band energies, 2 runs (16 atoms, 30 k-points, light settings): 2.6 min (bands at 28 k-points) and 3.5 min (bands at 20 k-points) on 16 vCPUs.", "BoltzTraP2, band interpolation and Boltzmann transport (16 atoms, 9 bands, 146 irreducible k-points): 7 s on 4 vCPUs (Intel Xeon).", "BoltzTraP2, band interpolation and search for valleys (16 atoms, 9 bands, 146 irreducible k-points): 4 s on 4 vCPUs (Intel Xeon).", "Together these used 1.8 vCPU-hours."]}}